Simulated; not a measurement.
{"formula": "YPdGe2", "space_group": "R-3m", "property": "relaxed structure and formation energy", "method": {"name": "r²SCAN", "program": "dft", "known_error": "On alloys and other crystals with few anions or none in our tests, it missed measured formation enthalpies by 0.05 eV per atom and volumes by 1.5% on average. Its competing phases and elements may have used any of our builds. Put on one zero, their energies agreed within 0.13 meV per atom in nine of ten, but about one magnetic run in fifty ended in another state."}, "notes": ["A learned potential took the relaxation's first steps, and DFT finished it. No distortion of lower symmetry was looked for, except any that an order of spins or orbitals brings, so the crystal may be unstable against one.", "The hull is built from a list of measured and predicted phases of these elements, in the same method. Most of those were relaxed by a learned potential and then loosely by DFT, which in a few left the potential's cell as it was.", "In our tests the cohesive energies of 22 transition metals missed by 0.4 eV per atom on average, and a compound carries its elements' errors in proportion.", "The states at the Fermi level are averaged over about 0.1 eV.", "The formation energy is relative to hcp Y (ferromagnetic in r²SCAN, unlike the real metal; the moments lower that metal by about 40 meV per Y atom), fcc Pd (ferromagnetic in r²SCAN, unlike the real metal; the moments lower that metal by about 10 meV per Pd atom) and diamond Ge."], "structure": {"cell": {"a": 4.167, "c": 15.346}, "sites": [["Y", "3a", 0, 0, 0], ["Pd", "3b", 0, 0, 0.5], ["Ge", "6c", 0, 0, 0.223]], "relaxed_in": "r²SCAN", "before_relaxation": {"source": "a calculated one from the Alexandria database", "space_group": "R-3m", "cell": {"a": 4.222, "c": 15.196}, "sites": [["Y", "3a", 0, 0, 0], ["Pd", "3b", 0, 0, 0.5], ["Ge", "6c", 0, 0, 0.2231]]}}, "values": {"formation_energy_eV_per_atom": -0.744, "energy_above_hull_meV_per_atom": 60, "cohesive_energy_eV_per_atom": 4.74, "band_gap_eV": 0.0, "states_at_fermi_level_per_eV_per_atom": 0.29, "unenhanced_sommerfeld_coefficient_mJ_per_K2_per_mol_of_atoms": 0.68, "density_g_per_cm3": 7.35, "volume_Å3_per_atom": 19.23, "magnetic_order": "none", "dimensions_of_bonding": 3, "is_polar": false, "nearest_neighbours_Å": {"Pd–Ge": 2.56, "Y–Ge": 2.94}, "neighbours": {"Y": "6 Ge at 2.94 Å [octahedron; 2 more Ge at 3.42 Å]", "Pd": "6 Ge at 2.56 Å", "Ge": "3 Pd at 2.56 Å, 3 Y at 2.94 Å and 3 Ge at 2.96 Å [1 more Y at 3.42 Å]"}, "shortest_distances_of_other_pairs_Å": {"Y–Pd": 3.51}, "lowest_mixture_of_other_formulas": [{"formula": "Y2PdGe6", "space_group": "Cmce", "share_of_atoms": 0.375, "formation_energy_eV_per_atom": -0.611, "structure_is_by_analogy": true}, {"formula": "Y5Pd4Ge6", "space_group": "Immm", "share_of_atoms": 0.312, "formation_energy_eV_per_atom": -1.002, "structure_is_by_analogy": true}, {"formula": "YPd2Ge2", "space_group": "I4/mmm", "share_of_atoms": 0.312, "formation_energy_eV_per_atom": -0.837, "structure_is_by_analogy": true}], "energy_above_that_mixture_meV_per_atom": 60}, "notes_on_the_results": {"notes": ["Another structure of this formula, one from the Materials Project in space group Immm, lies 53 meV per atom below the crystal. That structure has a formation energy of −0.797 eV per atom and 19.3 Å³ per atom, and is listed with 16 atoms in its primitive cell. On its own mesh of k-points, that structure's gap is zero in r²SCAN.", "No lower state came from starting with parallel spins."]}, "run_times": {"relaxation_and_ground_state": ["The learned potential PET-MAD, first guess at the structure, which DFT may not use (4 atoms): 19 s on 4 vCPUs (AMD EPYC).", "r²SCAN single point, 4 runs (4 atoms): from 5 s (500 k-points, light settings) to 10 s (196 k-points, spin-polarised) on 4 vCPUs, summing to 28 s.", "r²SCAN relaxation (4 atoms, 675 k-points, 5 steps): 16 s on 4 vCPUs (Intel Xeon).", "r²SCAN relaxation (4 atoms, 3,125 k-points, 4 steps): 10 s on 16 vCPUs (Intel Xeon).", "r²SCAN single point with band energies (4 atoms, 675 k-points, bands at 264 k-points): 18 s on 4 vCPUs (Intel Xeon).", "Together these used 8.1 vCPU-minutes."]}}